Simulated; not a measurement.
{"formula": "Cs2VCl4F2", "space_group": "C2/m", "property": "altermagnetism and spin splitting", "method": {"name": "r²SCAN+U+rVV10 (U = 1 eV on V)", "program": "dft", "known_error": "Its classing of a given order agreed with a second analysis for all 137 antiferromagnets in our tests, so it is as sure as the calculated order and structure."}, "notes": ["These values belong to the calculated collinear order, which may well not be the real one, and another order would have others.", "The remaining notes are on the crystal's structure and ground state.", "In our tests on five chlorides and bromides, the gap in r²SCAN with a U was up to 1.5 eV too narrow. We have tested no fluoride, whose gap may be several eV too narrow.", "r²SCAN+U+rVV10 can choose the wrong magnetic order, or give one to a crystal that really has none.", "A U can give moments to a compound with one d electron that really has none, as it does the metal SrVO₃, and VO₂, whose ions really pair."], "caution": "The crystal's structure or ground state is in some doubt; see the notes after the results.", "structure": {"cell": {"a": 11.602, "b": 7.106, "c": 5.697, "beta": 100.36}, "sites": [["Cs", "4i", 0.3332, 0, 0.669], ["V", "2a", 0, 0, 0], ["Cl", "8j", 0.0924, 0.2352, 0.8095], ["F", "4i", 0.1213, 0, 0.2413]], "relaxed_in": "r²SCAN+U+rVV10 (U = 1 eV on V)", "starting_structure": "a calculated one from the Alexandria database"}, "values": {"is_altermagnet": false, "largest_spin_moment_within_a_sphere_μB": 0.75}, "ground_state": {"method": "r²SCAN+U+rVV10", "program": "dft", "energy_above_hull_meV_per_atom": 2, "magnetic_order": "antiferromagnetic", "kind_of_order_is_decided_in_this_method": false}, "notes_on_the_results": {"notes": ["In the calculated order, spins are parallel out to 5.70 Å, and opposed in half of the V–V pairs at 6.80 Å and in all at 7.11 Å. The real crystal's pattern can be another.", "It isn't an altermagnet, since a translation takes one spin's atoms to the other's, which makes the two spins' bands the same at every k-point. None of the orders that were searched is one.", "The remaining notes are on the crystal's structure and ground state.", "The magnetic order is undecided, since the lowest states are too close to rank with confidence.", "The gap depends on the order: in r²SCAN+U+rVV10 and on the same k-points, another state, with a net moment of 1.0 μB per formula unit, has a gap that is 0.06 eV narrower."]}}